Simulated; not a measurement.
{"formula": "Nb5Ga", "space_group": "Cmmm", "property": "orbital make-up of the electronic states", "method": {"name": "r²SCAN, with Löwdin's projections of the states", "program": "our DFT code", "known_error": "In our tests on 61 crystals, our DFT code and VASP agreed within 0.05 eV on a centre and 1 point on a share nine times in ten, but another choice of orbitals often changes a share by 10 to 60% of itself, and typically moves a centre by 0.1 eV, or by 0.3 for an early metal's d and 0.7 for a metal's p."}, "notes": ["Our DFT code projects the states on free atoms' orbitals, made orthogonal by Löwdin's method, and our own script averages over energy, so counts and shares are approximate.", "A shell's centre is the mean energy of the middle 80% of its filled states, over all its element's atoms, and its marks are the means around their 10% and 90% points. Its count includes its share of the bonds, so a formally empty shell has one too.", "Energies are from the Fermi level, and states are counted down to −17 eV. A shell may have gaps between its marks, so its centre is a mean and needn't be a level. Weight in a distant band can pull a mark far out, and the centre too.", "Densities of states are of both spins, and are converged to about 5%, except beside narrow peaks and in dips. Those at the Fermi level are averaged over about 0.1 eV, so beside a steep edge they take in its tail.", "The rest of the states lies in shells that aren't named, such as most elements' outer s, or in no orbital, as between the atoms. Most metals' empty p shells aren't projected on, so their neighbours' counts and shares take in part of that weight."], "values": {"filled_shells": {"Nb 4d": {"electrons_per_atom": 4.2, "centre_eV": -1.8, "lower_mark_eV": -3.6, "upper_mark_eV": -0.4}, "Ga 4s": {"electrons_per_atom": 1.0, "centre_eV": -7.01, "lower_mark_eV": -8.1, "upper_mark_eV": -3.8}, "Ga 4p": {"electrons_per_atom": 2.3, "centre_eV": -2.65, "lower_mark_eV": -4.6, "upper_mark_eV": -0.6}}, "states_at_the_fermi_level_per_eV_per_atom": 0.85, "mean_states_per_eV_per_atom_in_ranges_from_the_fermi_level": {"−1.5 to 0 eV": 1.18, "−0.3 to 0 eV": 0.98, "0 to 0.3 eV": 0.72, "0 to 1.5 eV": 0.64}, "shares_at_the_fermi_level_percent": {"Nb 4d": 83, "Ga 4p": 6, "Ga 4s": 1, "the rest": 11}, "states_at_the_fermi_level_per_eV_per_atom_of_its_element": {"Nb 4d": 0.84, "Ga 4s": 0.028, "Ga 4p": 0.28}}, "structure": {"cell": {"a": 4.469, "b": 13.619, "c": 3.446}, "sites": [["Nb", "2a", 0, 0, 0], ["Nb", "4i", 0, 0.3315, 0], ["Nb", "4j", 0, 0.1601, 0.5], ["Ga", "2c", 0.5, 0, 0.5]], "relaxed_in": "r²SCAN", "starting_structure": "a calculated one from the Alexandria database"}, "ground_state": {"method": "r²SCAN", "program": "our DFT code", "energy_above_hull_meV_per_atom": 38, "magnetic_order": "none"}, "notes_on_the_results": {"notes": ["Within 1.5 eV of the Fermi level the density of states, per eV and atom and averaged over about 0.1 eV, is highest (1.46) at −0.90 eV. Within 1.5 eV of the Fermi level it is lowest (0.46) at +1.00 eV."]}, "run_times": {"this_property": ["Our DFT code, r²SCAN single point with density of states (6 atoms, 810 k-points, 4,864-point k-mesh for the density of states): 26 s on 16 vCPUs (AMD EPYC)."]}}